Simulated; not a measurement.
{"formula": "PdPb2", "space_group": "I4/mcm", "property": "relaxed structure and ground state", "method": {"name": "vdW-DF2", "program": "VASP 6.6.1", "in_general": "The crystal is relaxed with density functional theory in VASP, a plane-wave PAW code, using vdW-DF2, a nonlocal van der Waals functional, with spin. DFT starts from a learned potential's guess (PET-MAD or PET-OMat) where that lies near the starting structure, and from the starting structure too where the guess goes far. A few collinear magnetic orders are tried wherever a moment survives, and the relaxation keeps the starting symmetry unless such an order lowers it. All this is at 0 K, for perfectly ordered crystals, without zero-point energy, spin–orbit coupling or a Hubbard U. VASP gives the energies, forces and stresses, and our own optimiser moves the atoms and the cell, with the stress corrected for the finite cutoff."}, "values": {"volume_Å3_per_atom": 27.69, "density_g_per_cm3": 10.41, "formation_energy_eV_per_atom": -0.158, "band_gap_eV": 0.0, "magnetic_order": "none"}, "structure": {"cell": {"a": 7.321, "c": 6.199}, "sites": [["Pd", "4a", 0, 0, 0.25], ["Pb", "8h", 0.1633, 0.6633, 0]], "relaxed_in": "vdW-DF2", "starting_structure": "a measured one from the Crystallography Open Database", "before_relaxation": {"space_group": "I4/mcm", "cell": {"a": 6.865, "c": 5.844}, "sites": [["Pd", "4a", 0, 0, 0.25], ["Pb", "8h", 0.1636, 0.6636, 0]]}}, "measured": ["Measured at an unlisted temperature: a = 6.865 Å and c = 5.844 Å (Havinga et al., Journal of the Less-Common Metals 27, 169, 1972; COD 1524520). The relaxed volume is 20.6% larger. In the measured cell, the relaxed fractional coordinates put every atom within 0.01 Å of its measured place."], "notes_on_the_results": {"notes": ["Relaxed PdPb₂: space group I4/mcm, 6 atoms in the primitive cell, 27.69 Å³ per atom, 10.41 g/cm³", "Neighbours: Pd has 2 Pd at 3.10 Å and 8 Pb at 3.15 Å. Pb has 4 Pd at 3.15 Å and 3 Pb (1 at 3.38 and 2 at 3.58 Å).", "Formation energy: −0.158 eV per atom, from fcc Pd (space group Fm-3m, ferromagnetic in vdW-DF2, unlike the real metal) and fcc Pb (space group Fm-3m).", "Magnetism: no moments. No lower state came from starting with parallel spins.", "Band gap (vdW-DF2): none, so it is a metal. The density of states at the Fermi level, averaged over about 0.1 eV, is 0.65 per eV per atom."]}, "run_times": {"this_calculation": ["VASP, vdW-DF2 single point, 4 runs (6 atoms): from 40 s (3×3×3 k-mesh, spin-polarised, light settings) to 84 s (256 k-points) on 16 vCPUs (AMD EPYC), summing to 4.2 min.", "The learned potential PET-OMat, finite-difference Hessian to precondition DFT's relaxation, 2 runs (6 atoms): 10 s each on 4 vCPUs (Intel Xeon).", "VASP, vdW-DF2 relaxation, 2 runs (6 atoms): 3.4 min (256 k-points, 3 steps) and 3.7 min (5×5×5 k-mesh, 5 steps) on 16 vCPUs (Intel Xeon).", "VASP, vdW-DF2 single point with band energies (6 atoms, 256 k-points, bands at 95 k-points): 2.8 min on 16 vCPUs (AMD EPYC).", "Together these used 3.8 vCPU-hours."]}}